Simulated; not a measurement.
{"formula": "Np2TcIr3P4", "space_group": "P-4m2", "property": "band gap", "method": {"name": "HSE06, without phonons or spin–orbit coupling", "program": "dft", "known_error": "In our tests HSE06 closed several narrow gaps, of up to 0.3 eV, and an optical one of 0.75 eV. A zero can also be false where the real crystal has a lower symmetry."}, "notes": ["The run keeps the crystal's symmetry, so it could miss a gap that needs orbitals or charges to order.", "The remaining notes are on the crystal's structure and ground state.", "A partly filled 5f shell has several states in r²SCAN, and a calculation can end in one that is up to 0.1 eV per atom above the lowest, with another gap and another ranking of the magnetic orders. In our tests, r²SCAN's volumes for metals with moments on uranium, plutonium or americium ran from 6% too small to 15% too large.", "The ground state's moments on neptunium are the spins alone, without the orbital moments that spin–orbit coupling brings. The real moments on neptunium, and their order, may be quite different, and in many such metals they vanish.", "DFT can miss strong correlation in the 5f bands of neptunium, so the real states at the Fermi level may be quite different.", "r²SCAN can give a metal moments that are too large, or that the real one lacks, and can choose the wrong order."], "caution": "The crystal's structure or ground state is in some doubt; see the notes after the results.", "values": {"band_gap_eV": 0.0}, "structure": {"cell": {"a": 4.193, "c": 9.348}, "sites": [["Np", "2g", 0, 0.5, 0.2607], ["Tc", "1a", 0, 0, 0], ["Ir", "1b", 0.5, 0.5, 0], ["Ir", "2g", 0, 0.5, 0.6138], ["P", "1c", 0.5, 0.5, 0.5], ["P", "1d", 0, 0, 0.5], ["P", "2g", 0, 0.5, 0.8708]], "relaxed_in": "r²SCAN", "starting_structure": "a calculated one from the Alexandria database"}, "ground_state": {"method": "r²SCAN", "program": "dft", "energy_above_hull_meV_per_atom": 0, "band_gap_eV": 0.0, "band_gap_with_spin_orbit_eV": 0.0, "magnetic_order": "antiferromagnetic"}, "notes_on_the_results": {"notes": ["The remaining notes are on the crystal's structure and ground state.", "In its magnetic order, a distortion strains the crystal by up to 0.3% and shifts atoms by up to 0.02 Å, which is averaged out in the structure that is given."]}, "run_times": {"this_property": ["HSE06 single point with band energies, 2 runs (20 atoms, 72 k-points, bands at 9 k-points, spin-polarised): 29 to 30 min each on 32 vCPUs (Intel Xeon).", "PBEsol+U single point, 3 runs (20 atoms, 8 k-points, spin-polarised): 65 s to 2.9 min each on 4 vCPUs (Intel Xeon), summing to 6.2 min.", "PBEsol+U search for the lowest filling of the orbitals (20 atoms, 8 k-points, spin-polarised, light settings): 5.9 min on 4 vCPUs (Intel Xeon).", "Together these used 32 vCPU-hours."]}}